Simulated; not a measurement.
{"formula": "Ca3Ag2Ga7", "space_group": "R-3m", "property": "orbital make-up of the electronic states", "method": {"name": "r²SCAN, with Löwdin's projections of the states", "program": "our DFT code", "known_error": "In our tests on 61 crystals, our DFT code and VASP agreed within 0.05 eV on a centre and 1 point on a share nine times in ten, but another choice of orbitals often changes a share by 10 to 60% of itself, and typically moves a centre by 0.1 eV, or by 0.3 for an early metal's d and 0.7 for a metal's p."}, "notes": ["Our DFT code projects the states on free atoms' orbitals, made orthogonal by Löwdin's method, and our own script averages over energy, so counts and shares are approximate.", "A shell's centre is the mean energy of the middle 80% of its filled states, over all its element's atoms, and its marks are the means around their 10% and 90% points. Its count includes its share of the bonds, so a formally empty shell has one too.", "Energies are from the Fermi level, and states are counted down to −12 eV, or −17 for Ga 4s and Ga 4p. A shell may have gaps between its marks, so its centre is a mean and needn't be a level. Weight in a distant band can pull a mark far out, and the centre too.", "Densities of states are of both spins, and are converged to about 5%, except beside narrow peaks and in dips. Those at the Fermi level are averaged over about 0.1 eV, so beside a steep edge they take in its tail.", "The rest of the states lies in shells that aren't named, such as most elements' outer s, or in no orbital, as between the atoms. Most metals' empty p shells aren't projected on, so their neighbours' counts and shares take in part of that weight.", "The empty d shell of Ca is projected on for the shares, and not for the counts.", "The d shell of Ca is wide enough to take in part of the neighbours' states, so its weight at the Fermi level can be too high."], "values": {"filled_shells": {"Ag 4d": {"electrons_per_atom": 9.7, "centre_eV": -5.48, "lower_mark_eV": -6.4, "upper_mark_eV": -4.4}, "Ga 4s": {"electrons_per_atom": 1.2, "centre_eV": -6.32, "lower_mark_eV": -9.7, "upper_mark_eV": -1.8}, "Ga 4p": {"electrons_per_atom": 2.5, "centre_eV": -3.18, "lower_mark_eV": -7.9, "upper_mark_eV": -0.6}}, "states_at_the_fermi_level_per_eV_per_atom": 0.34, "mean_states_per_eV_per_atom_in_ranges_from_the_fermi_level": {"−1.5 to 0 eV": 0.39, "−0.3 to 0 eV": 0.35, "0 to 0.3 eV": 0.32, "0 to 1.5 eV": 0.3}, "shares_at_the_fermi_level_percent": {"Ga 4p": 54, "Ca 3d": 26, "Ga 4s": 11, "Ag 4d": 2, "the rest": 7}, "states_at_the_fermi_level_per_eV_per_atom_of_its_element": {"Ca 3d": 0.35, "Ag 4d": 0.045, "Ga 4s": 0.063, "Ga 4p": 0.32}}, "structure": {"cell": {"a": 5.553, "c": 26.549}, "sites": [["Ca", "3a", 0, 0, 0], ["Ca", "6c", 0, 0, 0.1424], ["Ag", "6c", 0, 0, 0.3371], ["Ga", "3b", 0, 0, 0.5], ["Ga", "18h", 0.1614, 0.8386, 0.2498]], "relaxed_in": "r²SCAN", "starting_structure": "a calculated one from the Alexandria database"}, "ground_state": {"method": "r²SCAN", "program": "our DFT code", "energy_above_hull_meV_per_atom": 79, "magnetic_order": "none"}, "notes_on_the_results": {"notes": ["Within 1.5 eV of the Fermi level the density of states, per eV and atom and averaged over about 0.1 eV, is highest (0.44) at −1.35 eV. Within 1.5 eV of the Fermi level it is lowest (0.25) at +0.85 eV."]}, "run_times": {"this_property": ["Our DFT code, r²SCAN single point with density of states, 2 runs (12 atoms, 8×8×8 k-mesh, 14×14×14 k-mesh for the density of states): 28 to 40 s each on 16 vCPUs (AMD EPYC).", "Of these, the runs added for the analysis of the shells (methods run: r²SCAN) used 7.5 vCPU-minutes.", "Of these, the runs added for the analysis of the Fermi level (methods run: r²SCAN) used 11 vCPU-minutes.", "A calculation may also rest on runs that weren't added for it."]}}